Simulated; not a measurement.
{"formula": "SnTe", "space_group": "Fm-3m", "property": "dilute substitutional solute", "of": {"solute": "Ba"}, "method": {"name": "r²SCAN+rVV10 supercell, relaxed in a fixed cell and corrected for its strain", "program": "dft", "known_error": "In pure non-magnetic metals, plain r²SCAN missed 22 measured heats of solution by 0.13 eV on average and up to 0.5, 32 changes of volume by 0.6 Å³ and up to 3.8, with transition metals' the worst, and 18 bindings with a vacancy by 0.07 eV and up to 0.2, and all three heats at saturation were 0.3 to 0.7 eV too high; no compound was checked."}, "notes": ["One atom of Ba took the place of one of Sn or Te in a supercell of 64 atoms that repeats every 12.7 Å, and the atoms were relaxed in the fixed cell. Each of two unlike sites was calculated.", "The values leave out spin–orbit coupling.", "The remaining notes are on the crystal's structure and ground state.", "The ground state's two gaps alone don't show whether spin–orbit coupling has inverted the bands."], "caution": "Some of these results are doubtful; see the notes after them.", "structure": {"cell": {"a": 6.328}, "sites": [["Sn", "4a", 0, 0, 0], ["Te", "4b", 0.5, 0.5, 0.5]], "relaxed_in": "r²SCAN+rVV10", "starting_structure": "a measured one from the Crystallography Open Database"}, "values": {"replaces": "Sn", "heat_of_solution_from_its_element_eV": -3.47, "chemical_potential_of_the_replaced_atom_for_that_heat_from_its_element_eV": -0.49, "heat_of_solution_at_saturation_eV": 0.69, "change_of_volume_Å3_per_solute_atom": 25.3, "strongest_binding_with_a_neighbouring_vacancy_that_is_not_rare_at_that_chemical_potential_eV": null}, "ground_state": {"method": "r²SCAN+rVV10", "program": "dft", "energy_above_hull_meV_per_atom": 0, "magnetic_order": "none"}, "notes_on_the_results": {"notes": ["With a lone vacancy of Sn, a check fails. It seems to shift the Fermi level of so small a supercell, which can make its energy far too high. So any figure below for the binding energy is only as calculated, and doesn't count as a value.", "Its heat of solution on Sn is −3.47 eV, counted from bcc Ba (space group Im-3m), so dissolving it gives off heat. That is for the growth of the host that favours the solute most, with a chemical potential, counted from the element at 0 K, of −0.49 eV for Sn, in equilibrium with solid Sn₄Te₅ (structure by analogy). The heat would be 0.35 eV on Te, in the growth that favours each. So those differences needn't be site preferences. The Ba prefers the site of Sn to that of Te by 4.31 eV where the host is grown poorest in Sn, and the site of Sn to that of Te by 3.33 eV where it is poorest in Te. At saturation the heat on Sn is 0.69 eV, with chemical potentials, counted from the elements at 0 K, of −3.66 eV for Ba and 0.00 eV for Sn, in equilibrium with solid BaTe from the Materials Project. The higher the heat at saturation, the less dissolves.", "With the Ba on Sn, relaxing moves the nearest atoms: 6 Te by 0.13 Å outwards. The Ba stays on the site, and as nearest neighbours has 6 Te at 3.30 Å. By the cell's stress and the host's bulk modulus, each atom of Ba would swell the crystal by 25.3 Å³, or 80% of a mean atom's volume. For the fixed cell's strain, 0.03 eV has been taken off its energy there. For a large misfit, larger cells changed the heats by up to 0.2 eV in our three tests, and may change them by more. This state has no moments, and no run started with one on the solute.", "On Te the Ba would change the volume by +11.2 Å³, ends 1.25 Å off the site, and has 6 Sn at 3.31 to 3.66 Å and 3 Te at 3.57 to 3.68 Å.", "Its binding energy with a vacancy of Sn at 4.47 Å is −0.12 eV, so they repel. There the Ba, which is on Sn, moves 0.09 Å towards the empty site. With other neighbours it is 0.29 eV for Te at 3.16 Å. Each is counted from the solute and the vacancy in cells of their own, with every cell corrected for its strain. With the vacancy of Te at 3.16 Å, the Ba has gone 35% of the way to that site, and the pair might part more easily by leaving it there. A lone vacancy takes 0.13 eV on Sn and 2.00 eV on Te, in the growth for which the heat of solution is given. A kind that takes over 0.3 eV more than the cheapest is rare, and its binding doesn't count. Each cell is also set against the host as that relaxes once the cell's defects are undone. Against the undistorted host, the binding of −0.12 eV would be −0.09 eV.", "No site between the atoms was calculated. Each cell was relaxed again after the Ba, or a lone vacancy's neighbour, had been pushed 0.3 Å off its place, so that no symmetry could hold it. That lowered the cell's energy by 0.89 eV for the lone Ba on Te, 0.13 eV for the pair with a vacancy of Te at 3.16 Å and 0.32 eV for the lone vacancy of Te, and the results above are for those forms. A lower form may still have been missed. Zero-point motion and the entropy of vibrations are left out.", "Only the neutral solute was calculated. The host's bands only touch or overlap slightly, so the real crystal may have a gap, and a charged solute may then cost less.", "The remaining notes are on the crystal's structure and ground state.", "The ground state's bands, in r²SCAN+rVV10, touch or overlap only slightly, and that functional can close a real gap."]}, "run_times": {"this_property": ["Choice of a supercell: 4 s on 16 vCPUs (AMD EPYC).", "r²SCAN+rVV10 single point (2 atoms, 864 k-points): 3 s on 4 vCPUs (Intel Xeon 6975P-C).", "r²SCAN+rVV10 single point, 2 runs (2 atoms, 864 k-points): 5 to 7 s each on 4 vCPUs (AMD EPYC).", "r²SCAN+rVV10 single point, 24 runs: from 20 s (64 atoms, 3×3×3 k-mesh) to 2.2 min (63 atoms, 3×3×3 k-mesh) on 16 vCPUs (AMD EPYC), summing to 28 min.", "r²SCAN+rVV10 relaxation in a fixed cell, 23 runs (2×2×2 k-mesh): from 17 s (63 atoms, 4 steps) to 7.5 min (63 atoms, spin-polarised, 19 steps) on 16 vCPUs (AMD EPYC), summing to 38 min.", "Together these used 18 vCPU-hours.", "Its runs, timed or not, include those on the perfect crystal, but not any shared ones behind its elements' energies and its competing phases."]}}